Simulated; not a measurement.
{"formula": "Rb2NaMn3F12", "space_group": "P-1", "property": "effective masses", "method": {"name": "r²SCAN+U without spin–orbit coupling or phonons, as the bare bands' conductivity masses, averaged over each edge's carriers at 300 K", "program": "The DFT code and BoltzTraP2 26.3.1"}, "notes": ["A carrier's mass is the harmonic mean over directions.", "The distance to the next band is the least at one k-point, among the states within 0.1 eV of the edge.", "A density-of-states mass is that of one band with both spins which would hold as many carriers.", "The moments are held in their order, which a real crystal may have lost at 300 K. Another order, even of nearly the same energy, can halve or double a heavy mass.", "Values are capped at 50 mₑ. A heavier mass is only rough, and the interpolation's noise can make it far too light.", "These masses can depend strongly on the U, and with the same U two codes differed by a quarter in one of our tests. Real carriers in such a crystal may hop as small polarons, which are left out.", "Coordinates of k are in the reciprocal axes of the conventional cell.", "The remaining notes are on the crystal's structure and ground state.", "In our tests on five chlorides and bromides, the gap in r²SCAN with a U was up to 1.5 eV too narrow. We have tested no fluoride, whose gap may be several eV too narrow.", "r²SCAN+U can choose the wrong magnetic order, or give one to a crystal that really has none."], "caution": "Some of these results are doubtful; see the notes after them.", "structure": {"cell": {"a": 7.113, "b": 7.503, "c": 10.136, "alpha": 90.03, "beta": 94.07, "gamma": 90.89}, "sites": [["Rb", "2i", 0.0155, 0.2529, 0.3931], ["Rb", "2i", 0.4721, 0.2699, 0.1389], ["Na", "2i", 0.2108, 0.7697, 0.2544], ["Mn", "1a", 0, 0, 0], ["Mn", "1c", 0, 0.5, 0], ["Mn", "1f", 0.5, 0, 0.5], ["Mn", "1h", 0.5, 0.5, 0.5], ["Mn", "2i", 0.3119, 0.2535, 0.7844], ["F", "2i", 0.0875, 0.7684, 0.0176], ["F", "2i", 0.0887, 0.2201, 0.6871], ["F", "2i", 0.1163, 0.4659, 0.1648], ["F", "2i", 0.1294, 0.0531, 0.1594], ["F", "2i", 0.2253, 0.4459, 0.9227], ["F", "2i", 0.2536, 0.0691, 0.902], ["F", "2i", 0.2494, 0.9504, 0.4608], ["F", "2i", 0.2713, 0.5723, 0.4274], ["F", "2i", 0.3663, 0.4491, 0.6758], ["F", "2i", 0.4554, 0.0595, 0.6748], ["F", "2i", 0.4434, 0.2675, 0.4338], ["F", "2i", 0.4569, 0.7134, 0.1282]], "relaxed_in": "r²SCAN+U (U = 1.7 eV on Mn)", "starting_structure": "a calculated one from the Materials Project"}, "values": {"electron_mass_mₑ": 19, "electron_masses_by_direction_mₑ": {"at 4° from a": 9.6, "at 19° from b": 27, "at 19° from the normal to the ab plane": "over 50"}, "electron_density_of_states_mass_mₑ": 6.9, "effective_density_of_conduction_states_at_300_K_per_cm3": 4.6e+20, "conduction_bottom_at": "zone-boundary point k = (0, 0, 0.5)", "distance_to_the_next_conduction_band_of_its_spin_eV": 0.03, "distance_to_the_conduction_bottom_of_the_other_spin_eV": 1.89, "hole_mass_mₑ": 4.9, "hole_masses_by_direction_mₑ": {"at 17° from b": 3.0, "at 13° from [11−1]": 3.6, "at 20° from [101]": "over 50"}, "hole_density_of_states_mass_mₑ": 5.2, "effective_density_of_valence_states_at_300_K_per_cm3": 3e+20, "valence_top_at": "Γ", "distance_to_the_next_valence_band_of_its_spin_eV": 0.0, "distance_to_the_valence_top_of_the_other_spin_eV": 2.36}, "ground_state": {"method": "r²SCAN+U", "program": "dft", "energy_above_hull_meV_per_atom": 0, "magnetic_order": "ferromagnetic", "kind_of_order_is_decided_in_this_method": false}, "notes_on_the_results": {"notes": ["Electrons, whose edge lies at the zone-boundary point k = (0, 0, 0.5): 9.56 mₑ at 4° from a, 26.9 at 19° from b and 62 at 19° from the normal to the ab plane, with a harmonic mean of 19.0. Their density-of-states mass, that of one band with both spins which would hold as many carriers as all their valleys do, is 6.94 mₑ. At the edge's own wavevector, the next band of its spin lies 0.21 eV higher. Among the states within 0.1 eV of the edge, that vertical distance falls to about 0.03 eV. The other spin's edge lies about 1.89 eV higher.", "Holes, whose edge lies at Γ: 3.00 mₑ at 17° from b, 3.60 at 13° from [11−1] and 660 at 20° from [101], with a harmonic mean of 4.90. Their density-of-states mass, that of one band with both spins which would hold as many carriers as all their valleys do, is 5.20 mₑ. At the edge's own wavevector, the next band of its spin lies 0.29 eV lower. Among the states within 0.1 eV of the edge, that vertical distance falls to zero. The other spin's edge lies about 2.36 eV lower.", "The gap of these bands, 1.92 eV, is well under HSE06's, 3.63, but HSE06 can overstate the gaps of such compounds, so either may be the nearer.", "The remaining notes are on the crystal's structure and ground state.", "The magnetic order is undecided, since the lowest states are too close to rank with confidence."], "on_the_method": {"known_error": "We have no test on magnets or on bands as narrow as its electrons' and holes', whose masses depend strongly on the functional and the U, and whose real carriers often hop as small polarons."}}, "run_times": {"this_property": ["r²SCAN+U single point with band energies, 10 runs (36 atoms, 72 k-points, spin-polarised): from 39 s (bands at 1 k-point) to 2.8 min (bands at 160 k-points) on 16 vCPUs (AMD EPYC), summing to 18 min.", "BoltzTraP2, band interpolation and Boltzmann transport (36 atoms, 9 bands, 732 irreducible k-points): 29 s on 4 vCPUs (AMD EPYC).", "Together these used 4.9 vCPU-hours."]}}